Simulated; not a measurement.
{"formula": "Rb2CuCdF6", "space_group": "Cmmm", "property": "Bader charges", "method": {"name": "r²SCAN+U (U = 3 eV on Cu), with Bader's analysis of the density", "program": "our DFT code", "known_error": "In our tests on over 100 crystals, our DFT code's and VASP's mean charges of an element differed by 0.01 e in the median, and by about 0.3 e at most, in perchlorates, where our DFT code's match a calculation with all the electrons."}, "notes": ["A Bader charge is not an oxidation state: in a salt it's usually smaller, and in an alloy it also counts how the atoms share the space.", "Our own script averages the atoms' charges, and gives any maximum of the density on a bond between two like atoms of a non-metal or metalloid to those atoms.", "The remaining notes are on the crystal's structure and ground state.", "In our tests on five chlorides and bromides, the gap in r²SCAN with a U was up to 1.5 eV too narrow. We have tested no fluoride, whose gap may be several eV too narrow.", "r²SCAN+U can choose the wrong magnetic order, or give one to a crystal that really has none.", "With a U, an order of the d orbitals can distort a crystal far more than it really does."], "values": {"mean_charges_e": {"Rb": 0.91, "Cu": 1.45, "Cd": 1.5, "F": -0.79}, "mean_basin_volumes_Å3": {"Rb": 23.4, "Cu": 8.9, "Cd": 13.5, "F": 14.1}}, "structure": {"cell": {"a": 8.288, "b": 8.527, "c": 4.355}, "sites": [["Rb", "4e", 0.25, 0.25, 0], ["Cu", "2c", 0.5, 0, 0.5], ["Cd", "2d", 0, 0, 0.5], ["F", "2a", 0, 0, 0], ["F", "2b", 0.5, 0, 0], ["F", "4h", 0.2709, 0, 0.5], ["F", "4j", 0, 0.2572, 0.5]], "relaxed_in": "r²SCAN+U (U = 3 eV on Cu)", "starting_structure": "a calculated one, made by putting other elements into a structure from the Materials Project or the Crystallography Open Database and relaxing it with the learned potential PET-OMat"}, "ground_state": {"method": "r²SCAN+U", "program": "our DFT code", "energy_above_hull_meV_per_atom": 14, "magnetic_order": "antiferromagnetic"}, "notes_on_the_results": {"notes": ["The remaining notes are on the crystal's structure and ground state.", "The crystal's relaxation began in space group P4/mmm with 10 atoms in the primitive cell, and didn't keep that symmetry."]}, "run_times": {"this_property": ["Our DFT code, r²SCAN+U single point with Bader charges (20 atoms, 5×5×5 k-mesh, spin-polarised): 19 s on 16 vCPUs (Intel Xeon)."]}}